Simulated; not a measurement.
{"title": "Next cycle's ligand exchange, on β-Si₃N₄(0001) with 6.0 NH₂ and 6.0 NH per nm²: first AlMe₃ monomer binds at N–H and loses Me as CH₄; then NH₃ replaces the grafted group's Me with NH₂, releasing CH₄ (twice); and in this step AlMe₃ monomer binds at the grafted group's N–H and loses Me as CH₄", "sort": "next cycle's ligand exchange", "process": "Steps of this sort occur in a precursor's half-cycle of atomic layer deposition. These molecules and this surface are one of many combinations that were calculated for comparison, and need not be a working process.", "equation": "Al–N–H* + AlMe₃ → Al–N–AlMe₂* + CH₄", "notation": "A star marks what is bound to the surface. The atoms before a grafted atom count the surface's hydrogens that its ligands have taken, and it may be bonded to more. Me is methyl. AlMe₃ arrives as a monomer. Such compounds can form dimers or chains, and the energies leave out what it takes to part those.", "surface": "β-Si₃N₄(0001) with 6.0 NH₂ and 6.0 NH per nm², carrying the product of N–H* + AlMe₃ → N–AlMe₂* + CH₄, and then of N–AlMe₂* + NH₃ → N–AlMe(NH₂)* + CH₄, and then of N–AlMe(NH₂)* + NH₃ → N–Al(NH₂)₂* + CH₄. Its Al atom is bonded to one N and two NH₂ of the face's own", "molecules": ["AlMe₃, trimethylaluminium (TMA)", "NH₃, ammonia", "CH₄, methane"], "series": [{"series": "on β-Si₃N₄(0001) with 6.0 NH₂ and 6.0 NH per nm²: first AlMe₃ monomer binds at N–H and loses Me as CH₄; then NH₃ replaces the grafted group's Me with NH₂, releasing CH₄ (twice); and in this step AlL₃ binds at the grafted group's N–H and loses L as HL", "what_changes": "the ligand L", "here": "Me (monomer)"}, {"series": "on β-Si₃N₄(0001) with 6.0 NH₂ and 6.0 NH per nm², at a grafted M–NH₂: AlMe₃ monomer binds at N–H and loses Me as CH₄", "what_changes": "the hydroxide or amide that is grafted beneath", "here": "Al(NH₂)₂"}], "method": {"slab": "The slab was cut from the bulk crystal, with five atomic planes. Its lowest layers are held at the bulk's places, and their cut bonds are capped with H. Its top was annealed with the learned potential PET-MAD-S 1.6, and r²SCAN+rVV10 then chose among several forms. The cell has r²SCAN+rVV10's own lattice constants. The crystal's own narrow channels run straight through the slab, to its held back. For this record DFT relaxed all but the 60 held atoms of the slab's 165 (AlSi₄₅N₇₁H₄₈), in a periodic cell of 13.16 by 13.16 Å at 120° (1.50 nm²) that is 27.5 Å high. Any DFT that went into making the slab beforehand, as for its lattice constants, was done in our DFT code, another plane-wave PAW code.", "dft": "Plane-wave PAW DFT in VASP 6.6.1, with a cutoff of 500 eV, the Γ point alone, Gaussian smearing of 0.01 eV and a dipole correction. Each gas is one molecule in a box, at the same cutoff. The PAW datasets are VASP's Al, C_GW_new, H_GW, N_GW_new and Si, whose projectors are applied in real space on slabs. Structures were converged on r²SCAN+rVV10's own forces, to 0.03 eV/Å unless a doubt says otherwise, by our optimiser, in which a learned potential only chooses the next point. Each energy is then a single point from a fresh start, with its total moment held at a whole number. Where a closed shell on a slab had orbitals that polarise easily, or a narrow gap, a start with opposed moments was tried too, and a triplet if that won, if the gap was narrow or, in r²SCAN+rVV10, if one atom had filled and empty levels close together. A molecule with a small gap was tried at other total moments. Other methods began from r²SCAN+rVV10's moments, and on a slab kept an open shell's total. The lowest state is given, and that search can miss a lower one. The values in HSE06-D3(BJ), rev-vdW-DF2 and RPBE are such single points on r²SCAN+rVV10's structures, and not those methods' own minima or saddles. RPBE has no dispersion term, so can put a state that dispersion binds, as it does a large adsorbed molecule, far too high. Short launches in RPBE start each run, seed its spins, and print the charges of r²SCAN+rVV10's orbitals, which they then hold still. Their energies and forces, of which VASP can warn, aren't used.", "search": "Paths were searched with the potential PET-MAD (PET-MAD-S 1.6, learned from r²SCAN without spin), with D3(BJ) added. From 6 choices of reacting atoms it relaxed 224 poses with the bonds half made, tried to climb from 32 of them to saddles, and drove the bonds from 20 other starts, and found 51 paths, repeats included. The choices were of these sorts: at an NH₂ bonded to one Al, with that group's own hydrogen; at an NH₂ bonded to one Al, with the proton of a neighbour, an NH₂ bonded to one Al. A second learned potential made 164 further searches for saddles and relaxed 200 poses of the adsorbed gas. 5 of the lowest paths were then tried in DFT. The record gives one that runs downhill from the gas if there is one, and otherwise the lowest, preferring those without side reactions. Each saddle has a negative curvature in DFT, and was followed down on both sides. A lower path, or another reaction altogether, may exist. Any barrier between the gas and the path's start wasn't searched for in DFT.", "zero_point_terms": "They are harmonic, from the vibrations of 19 atoms at and around the reacting bonds, with all the others held. Each is for r²SCAN+rVV10's own states, and needn't suit a method whose value is between others. DFT's are from central differences of 0.03 Å, which soften the turning of an X–H, so that a free H₂'s or HF's reads up to about 200i cm⁻¹. "}, "known_errors": ["This sort of step missed our check against measurements. Against 4 measured apparent activation energies, of silanes with silica's OH and of water with Al–CH₃, with zero-point terms added, r²SCAN+rVV10 was off by 0.27 eV on average (31% of their mean size), and too low in 2. On the same structures the error was 0.26 eV (30%) in HSE06-D3(BJ), 0.28 eV (33%) in rev-vdW-DF2, 0.48 eV (56%) in RPBE. Of 5 differences over 0.3 eV between those cases, r²SCAN+rVV10 had the right sign in 3, and was off by 0.45 eV (55%) on average. One reference was measured in supercritical CO₂, and one is our slope through two measured rates. No barrier of a metal precursor, or on a nitride, was checked. As a rough test of energies, one molecule's ligand exchanges in r²SCAN+rVV10 released this share of a whole cycle's measured heat, which includes the film's condensation: 72% for Al₂O₃. These checks, and any counts of repeated searches, are from calculations in our DFT code, another code. On our DFT code's structures for 81 cases, VASP's barriers and energies differed from that code's by a mean 0.016 eV in r²SCAN+rVV10 (1.4% of their mean size), by 0.009 eV or less in HSE06-D3(BJ) and RPBE (under 1%), and by 0.031 eV in rev-vdW-DF2 (3%). In the 38 quickest of 64 cases that were repeated whole, r²SCAN+rVV10's values differed by a median 0.013 eV (1%). But three of those searches ended with another path or site, and had values up to fourfold, or 1.5 eV, apart.", "In 97 random steps of this kind, searched with one potential, a second search with twice the tries found a path more than 0.1 eV lower, or one with no barrier, in 16, where barriers averaged 0.9 eV. Three slower ones hadn't ended, and neither search can find a mechanism that wasn't among its routes.", "In our DFT code, a finer k-mesh moved barriers and reaction energies by under 0.01 eV on average (under 1%), and by 0.17 eV at most.", "Energies are electronic ones, extrapolated to no smearing, with no zero-point, thermal or entropy terms and no spin–orbit coupling. They hold for this slab and coverage, and the slab's size wasn't varied for this case."], "doubts": ["Some of these results are doubtful; see the notes after them."], "reacting_bonds": {"site_and_mechanism": "at an NH₂ bonded to one Al, with that group's own hydrogen", "bonds_to_form": ["H161–C167", "Al166–N158"], "bonds_to_break": ["N158–H161", "Al166–C167"]}, "outcome": "One saddle was found on the path.", "values": [{"quantity": "barrier", "definition": "The energy of the saddle less that of the adsorbed complex. The path itself starts 0.37 eV above the latter, and no barrier between those two was calculated.", "eV": {"r²SCAN+rVV10": 1.1, "HSE06-D3(BJ)": 1.12, "rev-vdW-DF2": 1.07, "RPBE": 1.35}, "agreement": "The slab's 3 methods with dispersion span 0.05 eV, or 5% of r²SCAN+rVV10's value.", "zero_point_term_to_add_eV": {"r²SCAN+rVV10": -0.08}}, {"quantity": "saddle's energy from the gas", "definition": "The energy of the saddle less that of the reactants apart. It's negative where the saddle lies below the gas's level.", "eV": {"r²SCAN+rVV10": -0.7, "HSE06-D3(BJ)": -0.71, "rev-vdW-DF2": -0.55, "RPBE": 0.5}, "agreement": "The slab's 3 methods with dispersion agree on the sign, and span 0.16 eV, or 23% of r²SCAN+rVV10's value. RPBE, without dispersion, has the opposite sign to r²SCAN+rVV10.", "zero_point_term_to_add_eV": {"r²SCAN+rVV10": -0.02}}, {"quantity": "reverse barrier", "definition": "The energy of the saddle less that of the path's end.", "eV": {"r²SCAN+rVV10": 1.8, "HSE06-D3(BJ)": 1.87, "rev-vdW-DF2": 1.76, "RPBE": 1.89}, "agreement": "The slab's 3 methods with dispersion span 0.11 eV, or 6% of r²SCAN+rVV10's value.", "zero_point_term_to_add_eV": {"r²SCAN+rVV10": -0.11}}, {"quantity": "adsorption energy", "definition": "The energy of the adsorbed complex less that of the reactants apart. It's negative where the gas binds, before it reacts. Only places near the reacting sites were searched.", "eV": {"r²SCAN+rVV10": -1.8, "HSE06-D3(BJ)": -1.83, "rev-vdW-DF2": -1.62, "RPBE": -0.85}, "agreement": "The slab's 3 methods with dispersion agree on the sign, and span 0.21 eV, or 12% of r²SCAN+rVV10's value. RPBE, without dispersion, has the same sign as r²SCAN+rVV10.", "zero_point_term_to_add_eV": {"r²SCAN+rVV10": 0.06}}, {"quantity": "reaction energy", "definition": "The energy of the products apart less that of the reactants apart. It's negative where the step releases energy. The surface after was relaxed from this path's end, and may not be in its lowest form.", "eV": {"r²SCAN+rVV10": -2.31, "HSE06-D3(BJ)": -2.38, "rev-vdW-DF2": -2.13, "RPBE": -1.47}, "agreement": "The slab's 3 methods with dispersion agree on the sign, and span 0.25 eV, or 11% of r²SCAN+rVV10's value. RPBE, without dispersion, has the same sign as r²SCAN+rVV10.", "zero_point_term_to_add_eV": {"r²SCAN+rVV10": 0.06}}, {"quantity": "reaction energy to the lowest product found", "definition": "The same equation's energy, to the lowest product of a separate search over sites and conformers, which a learned potential proposed and DFT relaxed. No path to that product was calculated. This case's series take this value. Its route or site, before it relaxed: at an NH₂ on Al, with the protons on and beside the graft free to move. In it N150 is bonded to H156, Si93 and Al157; H153 is bonded to N158; N158 is bonded to H160, H153, Al157 and Al166; Al166 is bonded to N158, C175, N162 and C171.", "eV": {"r²SCAN+rVV10": -2.79, "HSE06-D3(BJ)": -2.82, "rev-vdW-DF2": -2.6, "RPBE": -2.27}, "agreement": "The slab's 3 methods with dispersion agree on the sign, and span 0.22 eV, or 8% of r²SCAN+rVV10's value. RPBE, without dispersion, has the same sign as r²SCAN+rVV10."}, {"quantity": "reaction energy before anything leaves", "definition": "The energy of the path's end less that of the reactants apart.", "eV": {"r²SCAN+rVV10": -2.5, "HSE06-D3(BJ)": -2.59, "rev-vdW-DF2": -2.31, "RPBE": -1.4}, "agreement": "The slab's 3 methods with dispersion agree on the sign, and span 0.28 eV, or 11% of r²SCAN+rVV10's value. RPBE, without dispersion, has the same sign as r²SCAN+rVV10.", "zero_point_term_to_add_eV": {"r²SCAN+rVV10": 0.09}}, {"quantity": "desorption energy of what leaves", "definition": "The energy of the products apart less that of the path's end. It includes the surface's relaxation afterwards, and no barrier to it was searched for.", "eV": {"r²SCAN+rVV10": 0.19, "HSE06-D3(BJ)": 0.21, "rev-vdW-DF2": 0.18, "RPBE": -0.08}, "agreement": "The slab's 3 methods with dispersion agree on the sign, and span 0.03 eV, or 16% of r²SCAN+rVV10's value. RPBE, without dispersion, has the opposite sign to r²SCAN+rVV10.", "zero_point_term_to_add_eV": {"r²SCAN+rVV10": -0.03}}], "rate_constants": {"about": "log₁₀ of rates in s⁻¹ over one saddle at one site, by harmonic transition-state theory. Each takes its method's energies, and r²SCAN+rVV10's quantum vibrations of the atoms that the zero-point terms cover, with those under 50 cm⁻¹ raised to that. The spread is that of the methods with dispersion. It isn't the whole error, since tunnelling, other paths, anharmonic motion and the other atoms' entropy are left out. None is given where a barrier is too low for the theory, or from a molecule that the method binds by under 3kT. They haven't been checked against measurements, and aren't rates of growth or etching.", "tables": [{"of": "From the gas over the saddle. It's for a free site and an ideal gas at 1 Torr, and holds while adsorbed molecules mostly desorb again. None is given where they would mostly fill the site.", "rates": [{"celsius": 400, "log10_per_second": {"r²SCAN+rVV10": null, "HSE06-D3(BJ)": null, "rev-vdW-DF2": 4.0, "RPBE": -3.8}}]}, {"of": "From the adsorbed complex over the saddle. The molecule can desorb instead, so this doesn't rank gases by how readily they react.", "rates": [{"celsius": 100, "log10_per_second": {"r²SCAN+rVV10": -0.7, "HSE06-D3(BJ)": -0.9, "rev-vdW-DF2": -0.2, "RPBE": -4.0}, "spread_in_decades": 0.7}, {"celsius": 200, "log10_per_second": {"r²SCAN+rVV10": 2.2, "HSE06-D3(BJ)": 2.0, "rev-vdW-DF2": 2.6, "RPBE": -0.4}, "spread_in_decades": 0.6}, {"celsius": 300, "log10_per_second": {"r²SCAN+rVV10": 4.1, "HSE06-D3(BJ)": 4.0, "rev-vdW-DF2": 4.4, "RPBE": 2.0}, "spread_in_decades": 0.4}, {"celsius": 400, "log10_per_second": {"r²SCAN+rVV10": 5.5, "HSE06-D3(BJ)": 5.4, "rev-vdW-DF2": 5.7, "RPBE": 3.6}, "spread_in_decades": 0.3}]}, {"of": "Backwards from the path's end over the saddle. The molecule can desorb instead, so this doesn't rank gases by how readily they react.", "rates": [{"celsius": 100, "log10_per_second": {"r²SCAN+rVV10": -11.4, "HSE06-D3(BJ)": -12.3, "rev-vdW-DF2": -10.8, "RPBE": null}, "spread_in_decades": 1.5}, {"celsius": 200, "log10_per_second": {"r²SCAN+rVV10": -6.6, "HSE06-D3(BJ)": -7.3, "rev-vdW-DF2": -6.1, "RPBE": null}, "spread_in_decades": 1.2}, {"celsius": 300, "log10_per_second": {"r²SCAN+rVV10": -3.5, "HSE06-D3(BJ)": -4.1, "rev-vdW-DF2": null, "RPBE": null}}, {"celsius": 400, "log10_per_second": {"r²SCAN+rVV10": null, "HSE06-D3(BJ)": -1.8, "rev-vdW-DF2": null, "RPBE": null}}]}]}, "notes": ["In the search for the lowest product the protons around the graft could move. So its bridging N usually keeps both its H atoms, with a neighbouring group having lost one instead, and the graft can gain a further bond to the surface. The equation shows neither.", "HSE06-D3(BJ)'s exact exchange is on VASP's coarser grid (PRECFOCK = Fast). "], "states": {"about": "All of these are r²SCAN+rVV10's, unless a key names another method. An atom's number is its place in the cell, and a bonded neighbour is any atom within about 1.3 times the sum of the covalent radii, which at a saddle can be a mere contact. Energies count from the surface before the step, with any arriving gas far away. An imaginary wavenumber is from DFT's curvature along a direction that the optimiser's model gave, so its size is roughly a lower limit. Stiff vibrations are the harmonic ones above 1300 cm⁻¹, of the atoms around the reacting bonds alone. A slab's gap and edges are those of the whole thin slab at its k-points, surface states and underside included, so they aren't the material's own. Where a molecule has no bound empty level, its LUMO is a state of its box. The dipole is the whole cell's, and is positive where its positive end is on top. Bader's charges are from VASP's smooth valence density, in basins that critic2 found, and in tests lay up to 0.23 e from those of our DFT code (about 6% of Si's, and 10% of H's). ", "in_order": [{"state": "the surface before the step", "is": "a minimum", "lengths_Å": {"N158–H161": 1.02}, "stiff_vibrations_per_cm": [1362, 1574, 3332, 3444, 3515], "bonded_neighbours_Å": {"N158": "H160 1.02, H161 1.02, Al157 1.86", "H161": "N158 1.02"}, "bader_charges_e": {"N158": -1.51, "H161": 0.37}, "gap_eV": {"r²SCAN+rVV10": 3.64, "HSE06-D3(BJ)": 4.17}, "band_edges_from_the_vacuum_eV": {"r²SCAN+rVV10": {"highest_filled": -4.44, "lowest_empty": -0.8}, "HSE06-D3(BJ)": {"highest_filled": -5.02, "lowest_empty": -0.85}}, "dipole_e_Å": 0.59}, {"state": "the arriving gas", "is": "a molecule of AlC₃H₉", "lengths_Å": {"Al166–C167": 1.95}, "bonded_neighbours_Å": {"Al166": "C171 1.95, C167 1.95, C175 1.95", "C167": "H170 1.09, H169 1.10, H168 1.10, Al166 1.95"}, "bader_charges_e": {"Al166": 2.25, "C167": -0.64}, "homo_lumo_gap_eV": {"r²SCAN+rVV10": 5.73, "HSE06-D3(BJ)": 6.39}}, {"state": "the adsorbed complex", "is": "a minimum off the path, the lowest that was found with the gas whole, which may lie at another site", "energy_eV": -1.8, "lengths_Å": {"Al166–C167": 2.0, "Al166–N162": 2.01, "Al166–H165": 2.39}, "bonded_neighbours_Å": {"N162": "H165 1.02, H164 1.02, Al157 1.93, Al166 2.01", "H165": "N162 1.02", "Al166": "C171 1.98, C167 2.00, C175 2.01, N162 2.01", "C167": "H168 1.10, H170 1.10, H169 1.10, Al166 2.00"}, "bader_charges_e": {"N162": -1.67, "H165": 0.4, "Al166": 2.31, "C167": -0.57, "sum over the atoms from the gas": -0.02}, "gap_eV": {"r²SCAN+rVV10": 3.87, "HSE06-D3(BJ)": 4.47}, "dipole_e_Å": -0.17, "other_bonds_since_the_reactants": "N162–Al166 formed"}, {"state": "the path's start", "is": "a minimum", "energy_eV": -1.43, "lengths_Å": {"H161–C167": 2.43, "Al166–N158": 3.21, "N158–H161": 1.02, "Al166–C167": 2.02}, "other_bonds_since_the_reactants": "N141–Al166 and N158–H159 formed, and N141–H159 parted"}, {"state": "the saddle", "is": "a saddle", "energy_eV": -0.7, "lengths_Å": {"H161–C167": 1.35, "Al166–N158": 3.01, "N158–H161": 1.39, "Al166–C167": 2.25}, "angles_deg": {"N158–H161–C167": 170, "Al166–C167–H161": 69, "H161–N158–Al166": 41, "C167–Al166–N158": 60}, "imaginary_wavenumber_per_cm": 1069, "bonded_neighbours_Å": {"N158": "H160 1.02, H159 1.02, Al157 1.86", "H161": "C167 1.35", "Al166": "N141 1.86, C175 1.97, C171 1.98, C167 2.25", "C167": "H169 1.09, H168 1.10, H170 1.10, H161 1.35, Al166 2.25"}, "bader_charges_e": {"N158": -1.54, "H161": 0.35, "Al166": 2.33, "C167": -0.51}, "gap_eV": {"r²SCAN+rVV10": 3.87, "HSE06-D3(BJ)": 4.46}, "dipole_e_Å": 0.21, "other_bonds_since_the_reactants": "N141–Al166 and N158–H159 formed, and N141–H159 parted"}, {"state": "the path's end", "is": "a minimum", "energy_eV": -2.5, "lengths_Å": {"H161–C167": 1.09, "Al166–N158": 1.95, "N158–H161": 4.97, "Al166–C167": 5.89}, "bonded_neighbours_Å": {"N158": "H160 1.02, H159 1.03, Al157 1.90, Al166 1.95", "H161": "C167 1.09", "Al166": "N141 1.86, N158 1.95, C175 1.98, C171 1.98", "C167": "H168 1.09, H170 1.09, H169 1.09, H161 1.09"}, "bader_charges_e": {"N158": -1.73, "H161": 0.01, "Al166": 2.35, "C167": -0.07}, "gap_eV": {"r²SCAN+rVV10": 3.89, "HSE06-D3(BJ)": 4.44}, "dipole_e_Å": 0.19, "other_bonds_since_the_reactants": "N141–Al166 and N158–H159 formed, and N141–H159 parted"}, {"state": "the surface after the step", "is": "a minimum", "lengths_Å": {"Al166–N158": 1.95}, "bonded_neighbours_Å": {"N158": "H160 1.02, H159 1.03, Al157 1.90, Al166 1.95", "Al166": "N141 1.86, N158 1.95, C175 1.98, C171 1.98"}, "bader_charges_e": {"N158": -1.72, "Al166": 2.35}, "gap_eV": {"r²SCAN+rVV10": 3.89, "HSE06-D3(BJ)": 4.44}, "band_edges_from_the_vacuum_eV": {"r²SCAN+rVV10": {"highest_filled": -4.96, "lowest_empty": -1.08}, "HSE06-D3(BJ)": {"highest_filled": -5.55, "lowest_empty": -1.12}}, "dipole_e_Å": 0.15, "other_bonds_since_the_reactants": "N141–Al166 and N158–H159 formed, and N141–H159 parted"}, {"state": "the leaving gas", "is": "a molecule of CH₄", "lengths_Å": {"H161–C167": 1.09}, "bonded_neighbours_Å": {"H161": "C167 1.09", "C167": "H170 1.09, H169 1.09, H168 1.09, H161 1.09"}, "bader_charges_e": {"H161": 0.02, "C167": 0.06}, "homo_lumo_gap_eV": {"r²SCAN+rVV10": 9.68, "HSE06-D3(BJ)": 10.15}}]}, "structures": {"about": "Positions in Å of the reacting groups and the atoms that hold them, with the vacuum along +z. The slab is periodic in its plane, so two bonded atoms may be printed a cell apart. The minima and saddles are r²SCAN+rVV10's.", "the path's start": "N141 4.48 4.78 14.47; Al157 4.40 9.17 14.59; N158 4.39 7.39 15.39; H159 4.38 6.44 14.88; H160 5.17 7.30 16.04; H161 3.57 7.31 15.99; Al166 4.25 4.32 16.33; C167 2.61 5.30 16.98; H168 1.84 4.61 17.34; H169 2.10 5.93 16.23; H170 2.83 5.95 17.84; C171 5.97 5.05 17.09; H172 6.47 5.83 16.50; H173 6.72 4.24 17.16; H174 5.87 5.44 18.11; C175 4.12 2.38 16.81; H176 3.11 2.06 17.10; H177 4.49 1.64 16.09; H178 4.73 2.25 17.72", "the saddle": "N141 4.43 4.72 14.51; Al157 4.24 9.18 14.63; N158 4.49 7.45 15.26; H159 4.53 6.65 14.62; H160 5.36 7.41 15.78; H161 3.61 6.78 16.12; Al166 4.03 4.66 16.32; C167 2.63 6.32 16.92; H168 2.53 5.61 17.75; H169 1.71 6.28 16.34; H170 2.66 7.30 17.42; C171 5.69 4.99 17.33; H172 6.37 5.72 16.86; H173 6.27 4.06 17.41; H174 5.52 5.34 18.36; C175 2.94 3.18 17.03; H176 1.88 3.16 16.71; H177 3.37 2.20 16.79; H178 2.92 3.24 18.12", "the path's end": "N141 4.49 4.63 14.53; Al157 4.20 9.17 14.62; N158 4.73 7.44 15.19; H159 5.40 7.15 14.47; H160 5.34 7.77 15.94; H161 1.30 10.56 16.96; Al166 4.14 5.76 15.96; C167 0.33 10.09 17.12; H168 -0.05 10.39 18.10; H169 0.44 9.00 17.11; H170 -0.37 10.40 16.35; C171 5.50 5.35 17.35; H172 6.51 5.27 16.93; H173 5.31 4.40 17.87; H174 5.55 6.11 18.14; C175 2.33 6.04 16.70; H176 1.60 6.54 16.06; H177 1.85 5.12 17.07; H178 2.44 6.68 17.59"}, "notes_on_the_results": {"doubts": ["By the path's start, N141–H159 parted too. The equation doesn't show that, and the energies include it."]}, "run_times": ["search for the lowest product with the learned potential PET-MAD and D3(BJ), 4 runs (170 to 178 atoms): 489 to 803 s each on 16 vCPUs (AMD EPYC, Intel Xeon).", "first guesses at the step's saddles with the learned potential PET-MAD and D3(BJ), 4 runs (170 to 178 atoms): 481 to 975 s each on 16 vCPUs (AMD EPYC, Intel Xeon).", "relaxations with a learned potential, and not DFT, 5 runs (165 to 178 atoms): 30 to 61 s each on one shared H100.", "checks of the proposed structures with the learned potential PET-MAD and D3(BJ), 5 runs (170 to 178 atoms): 61 to 521 s each on 8 vCPUs (AMD EPYC, Intel Xeon).", "r²SCAN+rVV10 relaxation in VASP, with the learned potential PET-MAD choosing the steps (159 atoms): 1,488 s on 16 vCPUs (AMD EPYC).", "r²SCAN+rVV10 single point in VASP, after a rough start in RPBE, 30 runs (159 to 178 atoms): 253 to 571 s each on 32 vCPUs (AMD EPYC, Intel Xeon).", "r²SCAN+rVV10 relaxation of a molecule in VASP, with the learned potential PET-MAD choosing the steps, 4 runs (4 to 13 atoms): 95 to 1,055 s each on 8 vCPUs (AMD EPYC, Intel Xeon).", "r²SCAN+rVV10 single point of a molecule in VASP, after a rough start in RPBE, 4 runs (4 to 13 atoms): 104 to 161 s each on 8 vCPUs (AMD EPYC, Intel Xeon).", "r²SCAN+rVV10 relaxation in VASP, with the learned potential PET-MAD choosing the steps, 26 runs (165 to 178 atoms): 333 to 3,055 s each on 32 vCPUs (AMD EPYC, Intel Xeon).", "search for the step's paths with the learned potential PET-MAD and D3(BJ) (178 atoms): 5,470 s on 16 vCPUs (Intel Xeon).", "searches for saddles and their ends with a learned potential, and not DFT, 3 runs (178 atoms): 30 to 173 s each on one shared H100.", "turning groups about their bonds, with no energies: 4 s on 4 vCPUs (AMD EPYC).", "r²SCAN+rVV10 search for saddles and their ends in VASP, with the learned potential PET-MAD choosing the steps (178 atoms): 10,019 s on 32 vCPUs (AMD EPYC).", "rev-vdW-DF2 single point in VASP, after a rough start in RPBE, 6 runs (165 to 178 atoms): 225 to 337 s each on 16 vCPUs (AMD EPYC, Intel Xeon).", "RPBE single point in VASP, after a rough start in RPBE, 6 runs (165 to 178 atoms): 199 to 309 s each on 16 vCPUs (AMD EPYC, Intel Xeon).", "HSE06-D3(BJ) single point in VASP, after a rough start in RPBE, 6 runs (165 to 178 atoms): 485 to 1,310 s each on 32 vCPUs (AMD EPYC, Intel Xeon).", "rev-vdW-DF2 single point of a molecule in VASP, after a rough start in RPBE, 2 runs (5 to 13 atoms): 38 to 67 s each on 8 vCPUs (AMD EPYC, Intel Xeon).", "RPBE single point of a molecule in VASP, after a rough start in RPBE, 2 runs (5 to 13 atoms): 14 to 40 s each on 8 vCPUs (AMD EPYC, Intel Xeon).", "HSE06-D3(BJ) single point of a molecule in VASP, after a rough start in RPBE, 2 runs (5 to 13 atoms): 27 to 89 s each on 8 vCPUs (AMD EPYC).", "r²SCAN+rVV10 force constants by finite differences in VASP, 5 runs (165 to 178 atoms): 4,533 to 13,365 s each on 32 vCPUs (AMD EPYC, Intel Xeon).", "r²SCAN+rVV10 force constants by finite differences in VASP, 2 runs (5 to 13 atoms): 558 to 3,906 s each on 8 vCPUs (AMD EPYC, Intel Xeon)."]}